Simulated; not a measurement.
{"formula": "Y2Ni3PtGa2", "space_group": "P3m1", "property": "relaxed structure and formation energy", "method": {"name": "r²SCAN", "program": "dft", "known_error": "On alloys and other crystals with few anions or none in our tests, it missed measured formation enthalpies by 0.05 eV per atom and volumes by 1.5% on average. Its competing phases and elements may have used any of our builds. Put on one zero, their energies agreed within 0.13 meV per atom in nine of ten, but about one magnetic run in fifty ended in another state."}, "notes": ["A learned potential took the relaxation's first steps, and DFT finished it. No distortion of lower symmetry was looked for, except any that an order of spins or orbitals brings, so the crystal may be unstable against one.", "The values with spin–orbit coupling rest on a further run, with no atom moved. All the others leave it out.", "The hull is built from a list of measured and predicted phases of these elements, in the same method. Most of those were relaxed by a learned potential and then loosely by DFT, which in a few left the potential's cell as it was.", "In our tests the cohesive energies of 22 transition metals missed by 0.4 eV per atom on average, and a compound carries its elements' errors in proportion.", "The states at the Fermi level are averaged over about 0.1 eV.", "A label such as Y1 counts that element's sites, in the structure's order.", "The formation energy is relative to hcp Y (ferromagnetic in r²SCAN, unlike the real metal; the moments lower that metal by about 40 meV per Y atom), ferromagnetic fcc Ni, fcc Pt and α-Ga.", "Our list of phases has no other structure of this formula, so none was compared."], "values": {"formation_energy_eV_per_atom": -0.691, "energy_above_hull_meV_per_atom": 76, "cohesive_energy_eV_per_atom": 4.89, "band_gap_eV": 0.0, "states_at_fermi_level_per_eV_per_atom": 0.53, "unenhanced_sommerfeld_coefficient_mJ_per_K2_per_mol_of_atoms": 1.25, "density_g_per_cm3": 8.42, "volume_Å3_per_atom": 16.98, "magnetic_order": "none", "formation_energy_with_spin_orbit_eV_per_atom": -0.686, "band_gap_with_spin_orbit_eV": 0.0, "states_at_fermi_level_with_spin_orbit_per_eV_per_atom": 0.51, "dimensions_of_bonding": 3, "is_polar": true, "nearest_neighbours_Å": {"Ni–Ga": 2.46, "Pt–Ga": 2.53, "Y–Ni": 2.71}, "neighbours": {"Y1": "5 Ni (1 at 2.73, 1 at 2.92 and 3 at 2.95 Å), 3 Pt at 2.92 Å and 6 Ga (3 at 3.28 and 3 at 3.42 Å)", "Y2": "7 Ni (1 at 2.71 and 6 at 2.93 Å), 1 Pt at 2.95 Å and 6 Ga (3 at 3.24 and 3 at 3.25 Å)", "Ni1 and Ni3": "3 Ga at 2.46 to 2.47 Å, 3 Ni at 2.62 Å and 4 Y at 2.71 to 2.95 Å", "Ni2": "3 Ga at 2.46 Å, 3 Pt at 2.73 Å and 4 Y (1 at 2.92 and 3 at 2.93 Å)", "Pt": "3 Ga at 2.53 Å, 3 Ni at 2.73 Å and 4 Y (3 at 2.92 and 1 at 2.95 Å)", "Ga1": "6 Ni (3 at 2.46 and 3 at 2.47 Å) and 6 Y (3 at 3.25 and 3 at 3.28 Å) [distorted icosahedron]", "Ga2": "3 Ni at 2.46 Å, 3 Pt at 2.53 Å and 6 Y (3 at 3.24 and 3 at 3.42 Å) [distorted icosahedron]"}, "lowest_mixture_of_other_formulas": [{"formula": "YNi4Ga", "space_group": "Cmmm", "share_of_atoms": 0.5, "formation_energy_eV_per_atom": -0.466, "structure_is_by_analogy": true}, {"formula": "YPtGa", "space_group": "Pnma", "share_of_atoms": 0.375, "formation_energy_eV_per_atom": -1.203, "structure_is_from": "the Materials Project"}, {"formula": "YNiGa", "space_group": "Pnma", "share_of_atoms": 0.125, "formation_energy_eV_per_atom": -0.658, "structure_is_from": "the Materials Project"}], "energy_above_that_mixture_meV_per_atom": 76}, "structure": {"cell": {"a": 4.174, "c": 9.002}, "sites": [["Y", "1a", 0, 0, 0], ["Y", "1b", "1/3", "2/3", 0.4896], ["Ni", "1a", 0, 0, 0.3036], ["Ni", "1a", 0, 0, 0.6751], ["Ni", "1b", "1/3", "2/3", 0.1889], ["Pt", "1b", "1/3", "2/3", 0.8173], ["Ga", "1c", "2/3", "1/3", 0.247], ["Ga", "1c", "2/3", "1/3", 0.7308]], "relaxed_in": "r²SCAN", "before_relaxation": {"source": "a calculated one from the Open Quantum Materials Database", "space_group": "P3m1", "cell": {"a": 4.218, "c": 8.972}, "sites": [["Y", "1a", 0, 0, 0], ["Y", "1b", "1/3", "2/3", 0.4907], ["Ni", "1a", 0, 0, 0.3095], ["Ni", "1a", 0, 0, 0.67], ["Ni", "1b", "1/3", "2/3", 0.1852], ["Pt", "1b", "1/3", "2/3", 0.8205], ["Ga", "1c", "2/3", "1/3", 0.2481], ["Ga", "1c", "2/3", "1/3", 0.731]]}}, "notes_on_the_results": {"notes": ["No lower state came from starting with parallel or opposed spins."]}, "run_times": {"relaxation_and_ground_state": ["The learned potential PET-OMat, first guess at the structure, which DFT may not use (8 atoms): 10 s on 4 vCPUs (AMD EPYC).", "r²SCAN single point, 12 runs: from 16 s (8 atoms, 72 k-points, spin-polarised) to 93 s (16 atoms, 144 k-points, spin-polarised, light settings) on 4 vCPUs (Intel Xeon), summing to 8.3 min.", "r²SCAN relaxation, 2 runs (8 atoms): 12 s (882 k-points, 5 steps) and 32 s (375 k-points, 6 steps) on 16 vCPUs.", "r²SCAN single point with band energies (8 atoms, 450 k-points, bands at 212 k-points): 11 s on 16 vCPUs (AMD EPYC).", "r²SCAN single point with density of states (8 atoms, 196 k-points, 1,568-point k-mesh for the density of states): 55 s on 4 vCPUs (Intel Xeon).", "r²SCAN+SOC single point with density of states (8 atoms, 196 k-points, 1,568-point k-mesh for the density of states): 20 s on 16 vCPUs (AMD EPYC).", "Together these used 58 vCPU-minutes."]}}